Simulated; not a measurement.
{"step": "a step that breaks La216–H289, Hf285–H289 and Hf287–H288 and forms La216–H288, Hf285–H288 and Hf287–H289, which the search gave in place of the O vacancy + H₂ → 2 H on its cations", "site": "a vacancy of O", "place": "1.8 Å into the amorphous HfO₂ from interface 2, the first interface of SiO₂ with HfO₂", "stack": "La-doped HfO₂/SiO₂ on Si(001)", "model": "The clean cell has 287 atoms and is 10.9 × 10.9 Å in the plane. It repeats 16 Å of Si, 6 Å of amorphous SiO₂, 11 Å of amorphous HfO₂ and 6 Å of amorphous SiO₂, with no vacuum. The cell is a periodic stack of 16 Å of Si(001), at its own r²SCAN lattice in the plane, and 11 Å of amorphous HfO₂, of about 9.0 g/cm³, with 6 Å of amorphous SiO₂ between them on each side. Two La atoms (1.7×10¹⁴ cm⁻²) lie at each interface of the SiO₂ with the HfO₂, as a dipole layer. The channel's two faces have 24 Si–O and 4 Si–H bonds, and 2 Si–Si between their own atoms. The film has just enough oxygen to close every shell. The learned potentials NEP89 and PET-MAD melted the film and cooled it over about 160 ps, with restraints that kept the faces' chosen bonds, the layers and a small dipole, and kept it from crystallising. It was chosen from several such quenches for a clean gap and a weak field in the channel, in r²SCAN. r²SCAN made and undid 24 defects in it, to let it settle, and relaxed its atoms and its period. A real interface has many local structures, and this is only one model.", "method": "Plane-wave PAW DFT in our DFT code, with waves that fade out about a cutoff of 510 eV and end at 561, the one k-point (¼, ¼, ¼) and 0.01 eV of Gaussian smearing. A model of springs sketched routes for this step, with its possible partners and the sides from which they meet. PET-MAD and another learned potential followed those, and proposed 2 routes. The meta-GGA r²SCAN took a single point at each one's top, and relaxed the ends of each, with all atoms free in a fixed lattice. It ran a climbing-image nudged elastic band of five inner images on 1 of them. That path dipped under an end, so it was run again from the dip. The values in the screened hybrid HSE06, the double range-separated hybrid HISS, r²SCAN+rVV10 and the GGA RPBE are single points on r²SCAN's structures. The periodic images of each stage's fitted dipole are removed by this study's own model of layered dielectrics. Every functional's start, top and end were solved with a search for lower electronic states. This is one step at one site of one model, and another mechanism can be lower. The energies have no vibrations, tunnelling or temperature.", "known_errors": "Against 10 measured activation energies of H₂'s reaction with dangling bonds and of the H's loss, with zero-point terms, HSE06 was 0.35 eV off on average (16% of their size). That missed our marks, but beat predicting no change between like cases. The others' mean misses were: HISS 0.36 eV (17%), r²SCAN 0.39 eV (18%). At the Si and Ge of a channel, its barriers counted from H₂ in the gas were on average 0.33 eV too low (21%), and its energies to free an H atom 0.48 eV too high (18%). Some of the measured barriers count from H₂ dissolved in the oxide, which could move that first error by 0.1 eV (6%) either way. Those are all in Si, SiGe, SiC or SiO₂, and no other material's, passivant's or step's energy was checked. In 162 cases drawn at random, a wider search from another seed found a top over 0.1 eV lower in r²SCAN for 11, by up to 1.05 eV (65% of its barrier). In 124 cases, VASP's r²SCAN barrier on the same structures differed by 0.01 eV on average (0.9%). A site alone was relaxed once from the clean stack's structure, with no search for lower forms. ", "notes": ["The path was begun for the named step, so a more direct one between these ends can be much lower.", "In r²SCAN the step between the relaxed ends differs from its name, as H288–H289 is parted at both ends.", "The hybrids' values are single points on r²SCAN's path.", "In HSE06, HISS, r²SCAN, r²SCAN+rVV10 and RPBE the top has an electron in the stack's own bands, or on atoms further from the site. Its energy then may depend on this thin cell, so no barrier or reaction energy uses it."], "conventions": "The reaction energy is the end's less the start's. Each is this route's own local minimum, with the reactants or the products side by side, and their lowest form can lie well under it. Atoms keep their numbers in the clean stack, but for added ones and the site's own H, which follow those, and z runs across the layers. Each near atom is given in one periodic image, so a bond may cross the cell's edge. An IAO charge is an atom's charge in our DFT code's intrinsic atomic orbitals.", "bonds_in_r²SCAN": {"broken": ["La216–H289", "Hf285–H289", "Hf287–H288"], "formed": ["La216–H288", "Hf285–H288", "Hf287–H289"]}, "reaction_energy_eV": {"HSE06": 0.0, "HISS": 0.0, "r²SCAN": 0.0, "r²SCAN+rVV10": 0.0, "RPBE": 0.0}, "agreement_of_the_functionals": {"all_give_the_reaction_energy_one_sign": true}, "paths": {"r²SCAN": {"distance_along_it_angstrom": [0.0, 0.96, 2.06, 3.16, 4.13, 5.1, 5.89], "uncorrected_energy_eV": [0.0, 0.25, 1.7, 3.67, 1.79, 0.15, 0.0], "lengths_angstrom": {"Hf137–H288": [1.81, 1.82, 1.89, 2.23, 1.97, 1.97, 2.0], "La216–H288": [4.01, 3.9, 3.29, 2.5, 2.15, 2.3, 2.47], "La216–H289": [2.47, 2.24, 2.0, 2.41, 3.16, 3.91, 4.01], "La245–H289": [2.56, 2.74, 2.84, 2.39, 2.16, 2.26, 2.25], "Hf285–H288": [3.38, 2.93, 2.36, 2.28, 2.35, 2.2, 2.13], "Hf285–H289": [2.12, 2.26, 2.78, 3.03, 2.74, 3.1, 3.38], "Hf287–H288": [1.94, 2.08, 2.99, 3.75, 3.96, 3.77, 3.63], "Hf287–H289": [3.63, 3.84, 4.12, 3.66, 2.89, 2.02, 1.94], "H288–H289": [1.89, 1.78, 1.32, 0.76, 1.17, 1.81, 1.89]}}}, "hydrogen's_vibrations_in_r²SCAN": {"moving_atoms_with_all_others_held": ["H288", "H289"], "harmonic_modes_per_cm": {"start": [780, 1014, 1191, 1385, 1459, 2022], "top": ["946i", 612, 686, 817, 1152, 4105], "end": [779, 1014, 1191, 1384, 1460, 2023]}, "zero_point_energy_to_add_eV": {"barrier": {"H": -0.03, "D": -0.021}, "reverse_barrier": {"H": -0.03, "D": -0.021}, "reaction_energy": {"H": 0.0, "D": 0.0}}}, "electrons_in_HSE06": {"gap of Si, eV": 1.13, "start": {"iao_charges": {"H288": -0.2, "H289": -0.23, "Hf137": 1.33, "Hf285": 1.46, "La245": 1.24, "La216": 1.19}, "localised orbitals over the valence edge of Si": [{"eV": -2.27, "spin": "both", "filling": 1.0, "largest_shares": {"H288": 0.25, "H289": 0.14, "O225": 0.08, "O174": 0.06}}]}, "top": {"iao_charges": {"H288": 0.06, "H289": 0.1, "Hf137": 1.14, "Hf285": 1.45, "La245": 1.19, "La216": 1.19}, "hirshfeld_spins": {"Hf137": 0.17, "Hf287": 0.09, "La245": 0.03}}, "end": {"iao_charges": {"H288": -0.23, "H289": -0.2, "Hf137": 1.33, "Hf285": 1.46, "La245": 1.24, "La216": 1.19}, "localised orbitals over the valence edge of Si": [{"eV": -2.27, "spin": "both", "filling": 1.0, "largest_shares": {"H289": 0.25, "H288": 0.14, "O225": 0.08, "O166": 0.06}}]}}, "ends_in_r²SCAN": {"start": [{"atom": "H288", "bonds_angstrom": {"Hf137": 1.813, "Hf287": 1.939, "La245": 2.252}, "bond_angles_degrees": [111.1, 117.8, 131.1]}, {"atom": "H289", "bonds_angstrom": {"Hf137": 2.001, "Hf285": 2.124, "La216": 2.467, "La245": 2.556}, "bond_angles_degrees": [99.5, 105.9, 108.1, 109.5, 110.5, 121.2]}, {"atom": "Hf137", "bonds_angstrom": {"H288": 1.813, "H289": 2.001, "O211": 2.041, "O253": 2.147, "O123": 2.157, "O276": 2.157, "O225": 2.199, "O237": 2.397}}, {"atom": "Hf285", "bonds_angstrom": {"O126": 1.954, "O284": 1.977, "O276": 2.028, "O149": 2.07, "H289": 2.124, "O226": 2.241}}, {"atom": "La245", "bonds_angstrom": {"H288": 2.252, "O128": 2.317, "O176": 2.397, "H289": 2.556, "O166": 2.58, "O237": 2.614, "O207": 2.674, "O200": 2.738, "O186": 2.857}}, {"atom": "La216", "bonds_angstrom": {"O211": 2.306, "O284": 2.328, "H289": 2.467, "O176": 2.467, "O270": 2.5, "O190": 2.665, "O237": 2.758, "O193": 2.76, "O244": 2.902}}], "end": [{"atom": "H288", "bonds_angstrom": {"Hf137": 2.002, "Hf285": 2.125, "La216": 2.466, "La245": 2.556}, "bond_angles_degrees": [99.5, 105.9, 108.1, 109.4, 110.5, 121.2]}, {"atom": "H289", "bonds_angstrom": {"Hf137": 1.812, "Hf287": 1.939, "La245": 2.252}, "bond_angles_degrees": [111.1, 117.8, 131.1]}, {"atom": "Hf137", "bonds_angstrom": {"H289": 1.812, "H288": 2.002, "O211": 2.041, "O253": 2.147, "O123": 2.157, "O276": 2.157, "O225": 2.199, "O237": 2.397}}, {"atom": "Hf285", "bonds_angstrom": {"O126": 1.954, "O284": 1.977, "O276": 2.028, "O149": 2.07, "H288": 2.125, "O226": 2.241}}, {"atom": "La245", "bonds_angstrom": {"H289": 2.252, "O128": 2.317, "O176": 2.396, "H288": 2.556, "O166": 2.58, "O237": 2.613, "O207": 2.674, "O200": 2.738, "O186": 2.86}}, {"atom": "La216", "bonds_angstrom": {"O211": 2.305, "O284": 2.328, "H288": 2.466, "O176": 2.467, "O270": 2.5, "O190": 2.665, "O237": 2.759, "O193": 2.76, "O244": 2.902}}]}, "near_atoms_in_r²SCAN_angstrom": {"start": {"H289": [0.05, 0.32, 0.64], "H288": [-1.8, 0.01, 0.46], "O237": [-0.7, 0.01, -1.61], "Hf137": [-1.27, 1.68, 0.01], "O176": [1.37, -1.65, -0.76], "La245": [-0.85, -2.0, 0.07], "La216": [1.88, 0.75, -0.96], "O211": [0.43, 2.54, -0.72], "O284": [2.18, 0.74, 1.35], "O276": [-0.57, 2.27, 1.96], "O128": [-1.66, -1.35, 2.14], "Hf285": [0.67, 0.8, 2.62], "O166": [-3.3, -1.26, -0.28], "O149": [0.98, -1.17, 3.18], "Si206": [2.82, -2.28, -0.42], "Hf287": [-3.45, -0.19, 1.46], "O225": [-2.97, 1.73, 1.41], "O253": [-2.93, 1.81, -1.35], "O190": [3.84, -1.05, -1.02], "O123": [-1.71, 3.79, 0.05], "O244": [1.79, 0.42, -3.84], "O270": [3.95, 1.8, -0.03], "O200": [-2.56, -3.18, -1.72], "O226": [-0.59, 0.72, 4.47], "O207": [-0.61, -4.54, -0.74], "O126": [1.77, 1.84, 3.85], "O186": [-2.4, -3.85, 1.59], "O193": [3.15, 2.87, -2.18], "Hf243": [0.25, -1.21, 5.15]}, "top, those over 0.1 Å from the start": {"H289": [0.0, 0.0, 0.0], "H288": [0.29, 0.23, 0.66], "O237": [-0.81, -0.05], "Hf137": [-1.34, 1.58, -0.04], "La245": [-0.86, -2.23, 0.1], "La216": [1.99, 0.83, -1.08], "O276": [-0.54, 2.11, 1.93], "Hf285": [0.8, 0.89, 2.78], "O166": [-3.15, -1.29, -0.3], "Hf287": [-3.35, -0.22, 1.44], "O123": [-1.73, 3.75, 0.18], "O126": [1.86, 1.91, 4.0]}, "end, those over 0.1 Å from the start": {"H289": [-1.8, 0.01, 0.46], "H288": [0.05, 0.32, 0.64]}}, "other_routes_in_r²SCAN": ["Its start relaxed to the end's bonds, or most of the way."], "run_times": ["r²SCAN relaxation in our DFT code (287 atoms): 182 s on 16 vCPUs (AMD EPYC).", "r²SCAN single point with a search for lower states in our DFT code, 5 runs (286 to 288 atoms): 214 to 2,652 s each on 32 vCPUs (AMD EPYC, AMD EPYC 9755, Intel Xeon).", "sketches of the reaction's routes from a model of springs: 4 s on 2 vCPUs (AMD EPYC).", "searches for saddles and their ends with a learned potential, and not DFT (288 atoms): 25 s on one shared H100.", "search of the reaction's routes with the learned potential PET-MAD (288 atoms): 1,060 s on 16 vCPUs (Intel Xeon).", "r²SCAN single point in our DFT code, 2 runs (288 atoms): 97 to 105 s each on 16 vCPUs (AMD EPYC, Intel Xeon).", "r²SCAN relaxation of a reaction's end in our DFT code, 8 runs (286 to 288 atoms): 167 to 2,013 s each on 16 vCPUs (AMD EPYC, Intel Xeon, Intel Xeon 6975P-C).", "r²SCAN elastic band in our DFT code, 2 runs (288 atoms): 2,155 to 4,923 s each on 32 vCPUs (AMD EPYC, Intel Xeon).", "HSE06 single point with a search for lower states in our DFT code (288 atoms): 6,062 s on 32 vCPUs (AMD EPYC).", "HSE06 single point with a search for lower states in our DFT code, 4 runs (286 to 288 atoms): 74 to 105 s each on one H100.", "HISS single point with a search for lower states in our DFT code, 5 runs (286 to 288 atoms): 99 to 315 s each on one H100.", "RPBE single point with a search for lower states in our DFT code, 5 runs (286 to 288 atoms): 139 to 651 s each on 32 vCPUs (AMD EPYC, AMD EPYC 9755, Intel Xeon).", "r²SCAN+rVV10 single point with a search for lower states in our DFT code, 5 runs (286 to 288 atoms): 118 to 1,945 s each on 32 vCPUs (AMD EPYC, AMD EPYC 9755, Intel Xeon).", "r²SCAN displacements of hydrogen in our DFT code, 3 runs (288 atoms): 529 to 1,222 s each on 16 vCPUs (AMD EPYC, Intel Xeon)."]}